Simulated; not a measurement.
{"formula": "Sr2Nb2O7", "space_group": "Cmc2_1", "property": "Pockels effect", "method": {"name": "r²SCAN perturbation theory for χ⁽²⁾, the Raman tensors, the Born charges and the vibrations at Γ, in a clamped cell at 0 K and at low optical frequency", "program": "The DFT code, with our own scripts for combining those by Veithen, Gonze and Ghosez's formula", "known_error": "In our tests on ten bulk crystals with gaps over 1.5 eV in r²SCAN, a main entry was typically 16% from the measured one and 0.6 to 1.3 times it, but three or four times off against films of AlN and GaN, and other entries were rougher."}, "notes": ["r is in Voigt's notation, with x, y and z along a, b and c. Symmetry gives the entries that aren't listed, and all change sign in the inverted crystal.", "Each largest value is over all polarisations of the light and directions of the field. The field's sense, which isn't given, is the one that makes r positive, and its parts' signs follow that.", "A field E changes the refractive index n by −n³rE/2.", "A direction in square brackets is a lattice vector's.", "The remaining notes are on the crystal's structure and ground state.", "In a wide-gap oxide of Ti, V, Nb, Ta, Mo or W, the gap in r²SCAN is typically 0 to 15% below the measured edge of absorption, by our tests."], "values": {"largest_r_pm_per_V": 23.2, "largest_n3r_pm_per_V": 218, "largest_n3r_over_the_permittivity_along_the_field_pm_per_V": 5.63, "of_the_largest_r": {"light_polarised": "along [101]", "field": "at θ = 41° from z and φ = 0° from x", "electrons_part_pm_per_V": 1.41, "ions_part_pm_per_V": 21.8, "clamped_permittivity_along_the_field": 53.6, "vibrations_that_give_most": [{"frequency_cm-1": 168, "part_pm_per_V": 5.41, "kinetic_energy": "72% on O and 20% on Nb"}, {"frequency_cm-1": 56, "part_pm_per_V": 3.64, "kinetic_energy": "58% on Sr, 26% on O and 16% on Nb"}, {"frequency_cm-1": 101, "part_pm_per_V": 2.92, "kinetic_energy": "53% on Sr and 38% on Nb"}]}, "of_the_largest_n3r_over_the_permittivity": {"light_polarised": "along c", "field": "along c", "refractive_index": 2.09, "r_pm_per_V": 21.7, "electrons_part_pm_per_V": 1.37, "ions_part_pm_per_V": 20.4, "clamped_permittivity_along_the_field": 35.3, "vibrations_that_give_most": [{"frequency_cm-1": 56, "part_pm_per_V": 5.89, "kinetic_energy": "58% on Sr, 26% on O and 16% on Nb"}, {"frequency_cm-1": 129, "part_pm_per_V": 3.12, "kinetic_energy": "45% on O, 40% on Nb and 15% on Sr"}]}, "r_pm_per_V": {"r33": -21.7, "r51": -16.1, "r13": -9.02, "r23": -7.34, "r42": -2.62}, "electrons_parts_pm_per_V": {"r33": -1.37, "r51": -0.84, "r13": -0.8, "r23": -0.09, "r42": -0.09}, "ions_parts_pm_per_V": {"r33": -20.4, "r51": -15.3, "r13": -8.22, "r23": -7.25, "r42": -2.53}, "refractive_indices_for_light_polarised": {"along a": 2.149, "along b": 2.021, "along c": 2.09}}, "measured": ["Measured: refractive index 2.06 (at 589 nm, least principal value).", "Measured: refractive index 2.16 (at 589 nm, middle principal value).", "Measured: refractive index 2.17 (at 589 nm, greatest principal value)."], "structure": {"cell": {"a": 3.961, "b": 26.88, "c": 5.736}, "sites": [["Sr", "4a", 0, 0.0515, 0], ["Sr", "4a", 0, 0.2078, 0.4339], ["Nb", "4a", 0, 0.3383, 0.4677], ["Nb", "4a", 0, 0.4419, 0.9989], ["O", "4a", 0, 0.0486, 0.5265], ["O", "4a", 0, 0.1508, 0.0029], ["O", "4a", 0, 0.2855, 0.6798], ["O", "4a", 0, 0.3001, 0.2056], ["O", "4a", 0, 0.3895, 0.7947], ["O", "4a", 0, 0.4073, 0.3027], ["O", "4a", 0, 0.4924, 0.752]], "relaxed_in": "r²SCAN", "starting_structure": "a measured one from the Crystallography Open Database"}, "ground_state": {"method": "r²SCAN", "program": "dft", "energy_above_hull_meV_per_atom": 0, "magnetic_order": "none"}, "notes_on_the_results": {"notes": ["The electrons' response keeps r²SCAN's own gap, which is about 3.3 eV on its k-mesh, though a mesh can miss the band edges. The cell is clamped, as above its acoustic resonances, so the part that a piezoelectric strain adds is left out.", "The product n³r is largest for about the same light and field as r."]}, "run_times": {"this_property": ["r²SCAN DFPT Raman tensors and χ⁽²⁾ with their ground state (22 atoms, 15 k-points, 120-point k-mesh for the field's response in a reduced basis): 36 min on 16 vCPUs (AMD EPYC).", "r²SCAN DFPT Γ-point phonons, permittivity and Born charges with their ground state (22 atoms, 40 k-points, 120-point k-mesh for the field's response in a reduced basis): 9.2 min on 16 vCPUs (AMD EPYC).", "Together these used 12 vCPU-hours."]}}